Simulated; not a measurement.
{"formula": "Hf2TiAl3", "space_group": "P6_3/mmc", "property": "plasma frequency and Fermi velocity", "method": {"name": "r²SCAN", "program": "The DFT code and BoltzTraP2 26.3.1", "known_error": "In our tests on 28 metals, its plasma frequencies missed the measured ones by 13% in the median and were mostly too high, most of all in the magnets Fe and FeSn, at 1.7 and 2.6 times the measured."}, "notes": ["BoltzTraP2 interpolated the bands from 1254 irreducible k-points. The sums over the Fermi surface are at 300 K, without spin–orbit coupling. The plasma frequency is Drude's, unscreened. All electrons are taken to have one mean free path λ, which isn't calculated. Correlations that make electrons heavier are left out.", "These are the figures of the magnetic order that is given, and can change much with that order.", "The remaining notes are on the crystal's structure and ground state.", "r²SCAN can give a metal moments that are too large, or that the real one lacks, and can choose the wrong order."], "values": {"plasma_frequency_eV": 2.25, "rms_fermi_velocity_1e5_m_per_s": 2.31, "resistivity_times_mean_free_path_1e-16_ohm_m2": 24.5, "lowest_plasma_frequency_eV": 1.82, "highest_plasma_frequency_eV": 2.44, "resistivity_times_mean_free_path_along_best_axis_1e-16_ohm_m2": 21.7, "resistivity_times_mean_free_path_along_worst_axis_1e-16_ohm_m2": 32.7, "spin_polarisation_of_current_percent": 34}, "structure": {"cell": {"a": 5.353, "c": 8.678}, "sites": [["Hf", "4f", "1/3", "2/3", 0.0523], ["Ti", "2a", 0, 0, 0], ["Al", "6h", 0.8289, 0.6578, 0.25]], "relaxed_in": "r²SCAN", "starting_structure": "a calculated one from the Alexandria database"}, "ground_state": {"method": "r²SCAN", "program": "dft", "energy_above_hull_meV_per_atom": 53, "magnetic_order": "ferromagnetic"}, "notes_on_the_results": {"notes": ["The plasma frequency is 2.44 eV in the ab plane and 1.82 along c, with a root mean square of 2.25.", "The resistivity times λ is 21.7 × 10⁻¹⁶ Ω m² in the ab plane and 32.7 along c, with a harmonic mean of 24.5.", "The mean plasma frequency is 1.84 eV for the majority spin and 1.29 eV for the minority spin, which add in squares. In these sums the two spins have 0.45 and 0.21 states per eV and atom, with root-mean-square velocities of 2.29 and 2.35 × 10⁵ m/s. With one relaxation time, the current's spin polarisation is 34%, in favour of the majority spin."]}, "run_times": {"this_property": ["r²SCAN single point with band energies, 10 runs (12 atoms, 600 k-points, spin-polarised): from 22 s (bands at 48 k-points) to 66 s (bands at 627 k-points) on 16 vCPUs, summing to 6.0 min.", "BoltzTraP2, band interpolation and Boltzmann transport, 5 runs (12 atoms, 16 bands): from 5 s (48 irreducible k-points) to 23 s (1,254 irreducible k-points) on 4 vCPUs (AMD EPYC), summing to 48 s.", "Together these used 1.7 vCPU-hours."]}}